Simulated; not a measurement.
{"property": "energy of a planar fault", "host": "ZnTe", "host_structure": "zinc-blende", "fault": "coherent twin boundary on (1 1 1)", "condition": "10×10²⁰ free holes per cm³", "series": ["The coherent twin boundary on (1 1 1) in zinc-blende ZnTe, by free carriers"], "definition": "The energy is the excess over the perfect crystal, for each unit of the fault's area. The twin is a rotated one, which keeps the crystal's polarity. The carriers have a uniform background of opposite charge in place of dopants, in the neutral crystal's lattice. The smearing weakens their binding, and a deep level can draw only on the carriers of this short cell.", "method": "r²SCAN, with plane waves and PAW, in a periodic cell of 40 atoms with no vacuum, and two boundaries in its 71 Å. The stacking defines the structure, so none was searched for. The atoms and the cell relaxed along the normal, keeping the threefold symmetry. The plane waves faded out smoothly about a cutoff of 360 eV, with Gaussian smearing of 0.1 eV, and energies are taken to zero width. It was relaxed on 12×12×1 k-points, and its energy is on 23×23×2. The DFT code's search for lower electronic states ran on each final structure, and included magnetic ones. HSE06, PBEsol and LDA repeated it as single points on r²SCAN's structures, at 300, 300 and 300 eV. The structures were scaled by 0.992 for PBEsol and 0.981 for LDA, which brings the pure host to that functional's own volume. HSE06 took the coarser mesh, and its energies add r²SCAN's change from that to the finer one. There is no spin–orbit coupling, and no vibration or temperature. Neighbours are listed out to 3.23 Å, or to 1.22 times the nearest one's distance if that is more.", "known_errors": "Against measured intrinsic, I2 and single Shockley faults in 20 semiconductors, the median error was 10% (6 mJ/m²) in r²SCAN, 11% in HSE06, 18% in PBEsol and 29% in LDA. r²SCAN missed by a factor of 1.7 to 4.6 in ZnO, where it was low, and in GaN, InN, BeO, ZnS and ZnSe, where it was high. Other stackings' energies weren't checked. Cells half as long again moved 14 faults' energies by 1.2 mJ/m² (0.5%) on average, and at most by 9 (2.5%). The effect of strain or of carriers hasn't been checked against measurements.", "fault_energy_mJ_per_m2": {"r2SCAN": 11.6, "HSE06": 8.6, "PBEsol": 11.0, "LDA": 12.2}, "agreement": "The methods agree on the sign. They span 3.6, or 33% of their mean size.", "at_the_fault_r2SCAN": {"energy_for_each_cell_of_the_plane_meV": 11.7, "area_of_that_cell_ang2": 16.19, "on_the_coarser_mesh_mJ_per_m2": 12.4, "expansion_along_the_normal_ang": 0.021, "layers_by_cubic_or_hexagonal_stacking": "ccccchccccccccchcccc", "nearest_inequivalent_atoms": [{"element": "Zn", "height_ang": -4.86, "stacking": "cubic", "neighbours_ang": "4 Te at 2.648", "bader_charge_e": 0.62}, {"element": "Te", "height_ang": -2.22, "stacking": "cubic", "neighbours_ang": "4 Zn at 2.649", "bader_charge_e": -0.56}, {"element": "Zn", "height_ang": -1.33, "stacking": "hexagonal", "neighbours_ang": "3 Te at 2.650, 1 Te at 2.656", "bader_charge_e": 0.62}, {"element": "Te", "height_ang": 1.33, "stacking": "hexagonal", "neighbours_ang": "3 Zn at 2.650, 1 Zn at 2.656", "bader_charge_e": -0.56}, {"element": "Zn", "height_ang": 2.22, "stacking": "cubic", "neighbours_ang": "1 Te at 2.645, 3 Te at 2.650", "bader_charge_e": 0.62}, {"element": "Te", "height_ang": 4.86, "stacking": "cubic", "neighbours_ang": "4 Zn at 2.647", "bader_charge_e": -0.56}]}, "perfect_crystal_r2SCAN": {"space_group": "F-43m (216)", "unstrained_cell_to_which_the_indices_refer": {"a_ang": 6.114, "b_ang": 6.114, "c_ang": 6.114, "alpha": 90.0, "beta": 90.0, "gamma": 90.0}, "bulk_modulus_at_fixed_shape_and_sites_GPa": 50, "unstrained_gap_eV": 1.8, "atoms": [{"element": "Te", "neighbours_ang": "4 Zn at 2.648", "bader_charge_e": -0.56}, {"element": "Zn", "neighbours_ang": "4 Te at 2.648", "bader_charge_e": 0.61}]}, "structure_r2SCAN": {"space_group": "P6_3mc (186)", "cell_ang": [[4.323, 0.0, 0.0], [2.162, 3.744, 0.0], [0.0, 0.0, 70.645]], "atoms_ang": ["Zn 0.000 0.000 -0.021", "Te 0.000 0.000 2.627", "Zn 4.323 2.496 3.509", "Te 4.323 2.496 6.157", "Zn 2.162 1.248 7.040", "Te 2.162 1.248 9.687", "Zn 0.000 0.000 10.570", "Te 0.000 0.000 13.217", "Zn 4.323 2.496 14.101", "Te 4.323 2.496 16.748", "Zn 2.162 1.248 17.637", "Te 2.162 1.248 20.294", "Zn 4.323 2.496 21.183", "Te 4.323 2.496 23.828", "Zn 0.000 0.000 24.711", "Te 0.000 0.000 27.359", "Zn 2.162 1.248 28.242", "Te 2.162 1.248 30.890", "Zn 4.323 2.496 31.772", "Te 4.323 2.496 34.420", "Zn 0.000 0.000 35.302", "Te 0.000 0.000 37.949", "Zn 2.162 1.248 38.832", "Te 2.162 1.248 41.479", "Zn 4.323 2.496 42.362", "Te 4.323 2.496 45.009", "Zn 0.000 0.000 45.892", "Te 0.000 0.000 48.539", "Zn 2.162 1.248 49.423", "Te 2.162 1.248 52.070", "Zn 4.323 2.496 52.960", "Te 4.323 2.496 55.616", "Zn 2.162 1.248 56.505", "Te 2.162 1.248 59.150", "Zn 0.000 0.000 60.034", "Te 0.000 0.000 62.681", "Zn 4.323 2.496 63.564", "Te 4.323 2.496 66.212", "Zn 2.162 1.248 67.094", "Te 2.162 1.248 69.742"]}, "notes_on_the_results": {"doubts": ["In HSE06 the DFT code warned of excitonic_instability. That is a numerical caution on a cell with little or no gap, and not a finding."]}, "run_times": ["r²SCAN relaxation of the perfect crystal, in the DFT code (2 atoms): 9 s on 8 vCPUs (AMD EPYC).", "r²SCAN relaxation of a fault, with single points of it and of the perfect crystal, in the DFT code (40 atoms): 792 s on 16 vCPUs (AMD EPYC).", "HSE06 single points on r²SCAN's structures, in the DFT code (40 atoms): 47 s on one H100.", "PBEsol search for the perfect crystal's volume, in the DFT code (2 atoms): 5 s on 8 vCPUs (AMD EPYC).", "PBEsol single points on r²SCAN's structures, in the DFT code (40 atoms): 1,123 s on 16 vCPUs (Intel Xeon).", "LDA search for the perfect crystal's volume, in the DFT code (2 atoms): 3 s on 8 vCPUs (AMD EPYC).", "LDA single points on r²SCAN's structures, in the DFT code (40 atoms): 703 s on 16 vCPUs (Intel Xeon)."]}